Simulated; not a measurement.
{"material": "ZrRu on 3C-SiC(110)", "family": "contacts to silicon carbide", "design": {"semiconductor": "3C-SiC", "face": "(110)", "contact": "ZrRu"}, "name": "ZrRu on 3C-SiC(110)", "semiconductor": "3C-SiC", "semiconductor_face": "(110)", "contact": "ZrRu", "contact_structure": "relaxed from COD 1539013", "contact_space_group": "Pm-3m", "spin": "none, so any magnetic order is left out", "terminating_element": null, "segregated_element": null, "method": "Periodic cells of alternating semiconductor and contact, each with two interfaces and its own orientation of the contact, which takes the strain. The learned potential PET-MAD chose each cell's endings and arrangement. Our DFT code then relaxed all but the semiconductor's middle in r²SCAN (PAW, 480 eV). A barrier joins r²SCAN's Fermi level to the bulk's HSE06 band edges through the electrostatic potential in that middle, with spin–orbit coupling in the valence edge. It and the interface energy are means of the cell's two interfaces. The interface energy is against the bulk semiconductor and the strained contact, whose strain energy is the learned potential's, at the chemical potentials given, which are in the middle of any range that is left free, and against the pure element for any added atoms. That with no reservoir has each cell at the potentials that favour it least, of those that the two crystals allow. A relaxation has settled once its forces are under 0.12 eV/Å and the next step promises under 0.03 eV, or once they are under 0.35 eV/Å and two steps have gained under 0.03 eV.", "check_against_measurements": {"summary": "This method failed its comparison with measurements on such contacts. Against 8 published barriers of cleanly laid or reacted contacts on bare 6H-SiC, it was 0.39 eV off (root mean square), and 0.18 eV too high on average. Seven more, on oxygen-covered 3C-SiC, were 0.71 eV too low. Over all 15, the difference between two contacts was 0.51 eV off, which is worse than the 0.41 eV of predicting none, and had the right sign in only 12 of 23 pairs that differ by 0.2 eV or more. Most compounds, and interface energies, are unchecked. The calculated gaps are 0.11 to 0.14 eV under the measured ones in Hara's thesis (Kyoto University). So these values are this method's, and aren't known to be a real contact's.", "properties": {}}, "notes": ["every interface is clean and at 0 K; the search lets the outer 3 to 4 Å of each crystal mix, which for a reactive metal can take up most or all of the contact, as that may be only 11 Å thick", "the search is short and can miss the lowest arrangement, and the barriers have no image lowering or band bending", "the k-mesh is shifted to leave out the zone's centre, so states at a band's very edge aren't sampled; a negative barrier means that the Fermi level lies in the band, and its size is rough", "VASP supplied the band edges' small steps from the k-mesh to the true extrema, and the spin–orbit shift"], "caution": "Some of these results are doubtful; see the notes after them.", "electron_barrier_eV": 0.36, "hole_barrier_eV": 1.87, "hse06_band_gap_eV": 2.22, "interface_energy_J_per_m2": 1.75, "interface_energy_with_no_reservoir_J_per_m2": 2.03, "values_are": "means over the cells", "cells_without_a_result": 0, "barrier_standard_error_eV": 0.44, "barrier_standard_error_is": "from these cells' scatter", "chemical_potentials_against_the_elements_eV": {"Si": -0.36, "C": -0.36, "Zr": -0.73, "Ru": -0.73}, "cells": [{"contact_face": "(110)", "contact_strains_percent": [-5.5, -5.5], "area_angstrom2": 26.8, "formula": "C24Ru12Si24Zr12", "electron_barrier_eV": -0.08, "hole_barrier_eV": 2.3, "interface_energy_J_per_m2": 1.37, "k_mesh": [6, 6, 1], "largest_force_eV_per_angstrom": 0.107, "relaxation_settled": true, "thickest_mixed_layer_angstrom": 0.0, "contact_atoms": 24, "contact_atoms_over_3.6_angstrom_from_the_semiconductors": 16, "structure_from_the_learned_potential": {"lattice_angstrom": [[3.079, 4.354, 0.0], [-3.079, 4.354, 0.0], [-1.55, -0.0, 32.806]], "species": ["Zr", "Zr", "Ru", "Ru", "Ru", "Ru", "Zr", "Zr", "C", "C", "Si", "Si", "C", "C", "Si", "Si", "Si", "C", "Si", "C", "Si", "C", "Si", "C", "Si", "C", "Si", "C", "Si", "C", "Si", "C", "Si", "C", "Si", "C", "Si", "C", "Si", "C", "Si", "C", "Si", "C", "Si", "C", "Si", "C", "Si", "Si", "C", "C", "Si", "Si", "C", "C", "Zr", "Zr", "Ru", "Ru", "Ru", "Ru", "Zr", "Zr", "Zr", "Zr", "Ru", "Ru", "Zr", "Zr", "Ru", "Ru"], "cartesian_positions_angstrom": [[1.541, 2.165, -12.777], [-1.538, 2.165, -12.777], [0.001, -0.01, -12.702], [0.001, 4.344, -12.702], [-0.004, 2.11, -10.428], [-0.004, 6.464, -10.428], [1.538, 4.322, -10.226], [-1.54, 4.322, -10.226], [0.0, 7.638, -8.475], [0.0, 3.285, -8.475], [-1.538, 2.173, -8.41], [1.54, 2.173, -8.41], [-1.539, 5.419, -6.918], [1.54, 5.419, -6.918], [0.001, -0.006, -6.94], [0.001, 4.348, -6.94], [-1.539, 6.531, -5.372], [0.001, 7.618, -5.402], [-1.538, 2.178, -5.372], [0.001, 3.264, -5.402], [-3.079, 4.354, -3.848], [-1.539, 5.442, -3.848], [0.0, 4.354, -3.848], [1.539, 5.442, -3.848], [-1.539, 6.531, -2.309], [0.0, 7.619, -2.309], [-1.539, 2.177, -2.309], [0.0, 3.265, -2.309], [-3.079, 4.354, -0.77], [-1.539, 5.442, -0.77], [0.0, 4.354, -0.77], [1.539, 5.442, -0.77], [-1.539, 6.531, 0.77], [0.0, 7.619, 0.77], [-1.539, 2.177, 0.77], [0.0, 3.265, 0.77], [-3.079, 4.354, 2.309], [-1.539, 5.442, 2.309], [0.0, 4.354, 2.309], [1.539, 5.442, 2.309], [-1.539, 6.531, 3.848], [0.0, 7.619, 3.848], [-1.539, 2.177, 3.848], [0.0, 3.265, 3.848], [-3.078, 4.354, 5.373], [-1.539, 5.44, 5.402], [-0.0, 4.354, 5.373], [1.539, 5.44, 5.402], [1.539, 2.168, 6.943], [-1.54, 2.168, 6.942], [-0.0, 3.239, 6.918], [-0.0, 7.593, 6.918], [-0.0, 4.347, 8.41], [-0.0, -0.007, 8.41], [-1.539, 5.457, 8.476], [1.54, 5.457, 8.476], [-0.005, 2.143, 10.227], [-0.005, 6.496, 10.227], [-1.546, 4.283, 10.429], [1.533, 4.283, 10.429], [-1.544, 2.166, 12.703], [1.535, 2.166, 12.703], [-0.003, 4.34, 12.781], [-0.003, -0.014, 12.781], [-0.004, 2.182, 15.192], [-0.004, 6.536, 15.192], [1.533, 4.361, 15.185], [-1.545, 4.361, 15.185], [-0.006, 0.006, 17.617], [-0.006, 4.36, 17.617], [1.532, 2.184, 17.622], [-1.547, 2.184, 17.622]]}, "structure_relaxed_in_r2scan": {"lattice_angstrom": [[3.079, 4.354, 0.0], [-3.079, 4.354, 0.0], [-1.544, -0.018, 32.8]], "species": ["Zr", "Zr", "Ru", "Ru", "Ru", "Ru", "Zr", "Zr", "C", "C", "Si", "Si", "C", "C", "Si", "Si", "Si", "C", "Si", "C", "Si", "C", "Si", "C", "Si", "C", "Si", "C", "Si", "C", "Si", "C", "Si", "C", "Si", "C", "Si", "C", "Si", "C", "Si", "C", "Si", "C", "Si", "C", "Si", "C", "Si", "Si", "C", "C", "Si", "Si", "C", "C", "Zr", "Zr", "Ru", "Ru", "Ru", "Ru", "Zr", "Zr", "Zr", "Zr", "Ru", "Ru", "Zr", "Zr", "Ru", "Ru"], "cartesian_positions_angstrom": [[1.54, 2.201, -12.788], [-1.539, 2.201, -12.788], [0.0, 0.022, -12.718], [0.0, 4.376, -12.718], [0.0, 2.107, -10.416], [0.0, 6.46, -10.416], [1.539, 4.333, -10.245], [-1.539, 4.333, -10.245], [0.001, 7.644, -8.471], [0.001, 3.291, -8.471], [-1.539, 2.178, -8.411], [1.54, 2.178, -8.411], [-1.539, 5.419, -6.907], [1.54, 5.419, -6.907], [0.0, -0.005, -6.952], [0.0, 4.349, -6.953], [-1.539, 6.534, -5.383], [0.0, 7.619, -5.393], [-1.539, 2.18, -5.383], [0.0, 3.266, -5.394], [-3.079, 4.354, -3.848], [-1.539, 5.442, -3.848], [0.0, 4.354, -3.848], [1.539, 5.442, -3.848], [-1.539, 6.531, -2.309], [0.0, 7.619, -2.309], [-1.539, 2.177, -2.309], [0.0, 3.265, -2.309], [-3.079, 4.354, -0.77], [-1.539, 5.442, -0.77], [0.0, 4.354, -0.77], [1.539, 5.442, -0.77], [-1.539, 6.531, 0.77], [0.0, 7.619, 0.77], [-1.539, 2.177, 0.77], [0.0, 3.265, 0.77], [-3.079, 4.354, 2.309], [-1.539, 5.442, 2.309], [0.0, 4.354, 2.309], [1.539, 5.442, 2.309], [-1.539, 6.531, 3.848], [0.0, 7.619, 3.848], [-1.539, 2.177, 3.848], [0.0, 3.265, 3.848], [-3.079, 4.356, 5.383], [-1.54, 5.441, 5.393], [-0.001, 4.356, 5.383], [1.539, 5.441, 5.393], [1.538, 2.171, 6.952], [-1.54, 2.17, 6.952], [-0.001, 3.241, 6.906], [-0.001, 7.594, 6.906], [-0.001, 4.352, 8.411], [-0.001, -0.001, 8.411], [-1.54, 5.465, 8.47], [1.538, 5.465, 8.47], [-0.003, 2.152, 10.245], [-0.003, 6.506, 10.245], [-1.542, 4.28, 10.416], [1.536, 4.28, 10.416], [-1.543, 2.191, 12.718], [1.536, 2.191, 12.718], [-0.003, 4.369, 12.788], [-0.003, 0.016, 12.788], [-0.005, 2.206, 15.187], [-0.005, 6.559, 15.187], [1.535, 4.384, 15.188], [-1.544, 4.384, 15.188], [-0.005, 0.025, 17.614], [-0.005, 4.379, 17.614], [1.534, 2.204, 17.612], [-1.544, 2.204, 17.612]]}}, {"contact_face": "(100)", "contact_strains_percent": [5.6, -0.4], "area_angstrom2": 67.0, "formula": "C71Ru24Si70Zr30", "electron_barrier_eV": 0.79, "hole_barrier_eV": 1.43, "interface_energy_J_per_m2": 2.14, "rough_electron_barriers_at_the_semiconductors_upper_and_lower_faces_from_the_field_in_its_middle_eV": [0.74, 0.85], "k_mesh": [4, 4, 1], "largest_force_eV_per_angstrom": 0.07, "relaxation_settled": true, "thickest_mixed_layer_angstrom": 0.0, "contact_atoms": 54, "contact_atoms_over_3.6_angstrom_from_the_semiconductors": 41, "structure_from_the_learned_potential": {"lattice_angstrom": [[-6.157, 4.354, 0.0], [-3.079, -8.707, 0.0], [-2.905, -3.126, 37.434]], "species": ["Zr", "Zr", "Zr", "Zr", "Zr", "Zr", "Ru", "Ru", "Ru", "Ru", "Ru", "Ru", "Zr", "Zr", "Zr", "Zr", "Zr", "Zr", "C", "C", "Si", "C", "C", "C", "Si", "Si", "Si", "Si", "Si", "Si", "Si", "C", "Si", "C", "C", "Si", "C", "C", "Si", "C", "Si", "C", "Si", "C", "Si", "C", "Si", "C", "Si", "C", "Si", "C", "Si", "C", "Si", "C", "Si", "C", "Si", "C", "Si", "C", "Si", "C", "Si", "C", "Si", "C", "Si", "C", "Si", "C", "Si", "C", "Si", "C", "Si", "C", "Si", "C", "Si", "C", "Si", "C", "Si", "C", "Si", "C", "Si", "C", "Si", "C", "Si", "C", "Si", "C", "Si", "C", "Si", "C", "Si", "C", "Si", "C", "Si", "C", "Si", "C", "Si", "C", "Si", "C", "Si", "C", "Si", "C", "Si", "C", "Si", "C", "Si", "Si", "C", "C", "Si", "Si", "C", "C", "Si", "C", "C", "Si", "Si", "C", "Si", "C", "Si", "C", "C", "C", "Si", "C", "Si", "C", "Si", "C", "Si", "Si", "Si", "Si", "C", "Si", "C", "Si", "Si", "C", "C", "C", "C", "Zr", "Zr", "Zr", "Zr", "Zr", "Zr", "Ru", "Ru", "Ru", "Ru", "Ru", "Ru", "Zr", "Zr", "Zr", "Zr", "Zr", "Zr", "Ru", "Ru", "Ru", "Ru", "Ru", "Ru", "Zr", "Zr", "Zr", "Zr", "Zr", "Zr", "Ru", "Ru", "Ru", "Ru", "Ru", "Ru"], "cartesian_positions_angstrom": [[-3.781, -1.173, -13.949], [-5.389, 1.709, -13.953], [-6.875, -2.632, -13.94], [-5.383, -5.56, -13.921], [-2.321, -4.121, -13.884], [-0.714, 0.295, -13.87], [-3.088, 0.973, -12.391], [-6.135, -0.474, -12.366], [-1.546, -1.873, -12.348], [-4.536, -3.407, -12.303], [-3.01, -6.251, -12.3], [-7.71, -4.813, -12.287], [-3.559, -1.018, -10.672], [-6.437, -2.496, -10.665], [-5.76, -5.786, -10.649], [-5.861, 1.667, -10.664], [-2.52, -4.353, -10.479], [-3.348, -8.162, -10.414], [-6.156, 3.267, -8.585], [-6.206, -1.14, -8.509], [-1.554, -2.162, -8.486], [-3.088, -1.074, -8.467], [-6.099, -5.385, -8.444], [-3.096, -5.364, -8.452], [-4.54, 2.274, -8.407], [-7.798, -2.149, -8.386], [-4.636, -2.126, -8.37], [-4.573, -6.47, -8.353], [-6.167, -0.005, -7.005], [-6.155, 4.311, -6.984], [-3.077, -0.006, -6.956], [-4.612, 1.081, -6.943], [-6.152, -4.341, -6.935], [-1.536, -3.255, -6.935], [-1.527, 1.057, -6.906], [-3.076, -4.327, -6.929], [-7.716, -3.293, -6.898], [-4.619, -3.263, -6.896], [-4.621, -2.159, -5.373], [-6.157, -5.446, -5.391], [-4.619, 2.17, -5.39], [-6.163, -1.076, -5.411], [-1.537, -2.176, -5.39], [-3.078, -5.434, -5.389], [-4.612, -6.531, -5.377], [-3.076, -1.083, -5.391], [-7.702, -2.174, -5.382], [-6.156, 3.258, -5.405], [-3.079, 0.0, -3.848], [-4.618, -3.265, -3.848], [-6.157, -4.354, -3.848], [-4.618, 1.088, -3.848], [0.0, 0.0, -3.848], [-1.539, -3.265, -3.848], [-3.079, -4.354, -3.848], [-1.539, 1.088, -3.848], [-6.157, 0.0, -3.848], [-7.696, -3.265, -3.848], [-4.618, -6.531, -2.309], [-3.079, -1.088, -2.309], [-4.618, -2.177, -2.309], [-6.157, -5.442, -2.309], [-7.696, -2.177, -2.309], [-6.157, 3.265, -2.309], [-1.539, -2.177, -2.309], [-3.079, -5.442, -2.309], [-4.618, 2.177, -2.309], [-6.157, -1.088, -2.309], [-3.079, -4.354, -0.77], [-1.539, 1.088, -0.77], [-3.079, 0.0, -0.77], [-4.618, -3.265, -0.77], [-6.157, 0.0, -0.77], [-7.696, -3.265, -0.77], [0.0, 0.0, -0.77], [-1.539, -3.265, -0.77], [-6.157, -4.354, -0.77], [-4.618, 1.088, -0.77], [-1.539, -2.177, 0.77], [-3.079, -5.442, 0.77], [-4.618, -6.531, 0.77], [-3.079, -1.088, 0.77], [-4.618, 2.177, 0.77], [-6.157, -1.088, 0.77], [-7.696, -2.177, 0.77], [-6.157, 3.265, 0.77], [-4.618, -2.177, 0.77], [-6.157, -5.442, 0.77], [0.0, 0.0, 2.309], [-1.539, -3.265, 2.309], [-3.079, -4.354, 2.309], [-1.539, 1.088, 2.309], [-6.157, -4.354, 2.309], [-4.618, 1.088, 2.309], [-6.157, 0.0, 2.309], [-7.696, -3.265, 2.309], [-3.079, 0.0, 2.309], [-4.618, -3.265, 2.309], [-7.696, -2.177, 3.848], [-6.157, 3.265, 3.848], [-1.539, -2.177, 3.848], [-3.079, -5.442, 3.848], [-4.618, -2.177, 3.848], [-6.157, -5.442, 3.848], [-4.618, 2.177, 3.848], [-6.157, -1.088, 3.848], [-4.618, -6.531, 3.848], [-3.079, -1.088, 3.848], [-6.159, 0.002, 5.388], [-7.695, -3.267, 5.393], [0.001, -0.002, 5.393], [-1.541, -3.261, 5.391], [-3.08, 0.002, 5.391], [-4.617, -3.266, 5.385], [-6.156, -4.356, 5.389], [-4.62, 1.09, 5.395], [-3.077, -4.354, 5.385], [-1.538, 1.086, 5.386], [-4.619, -2.176, 6.925], [-3.075, -5.447, 6.918], [-4.615, -6.537, 6.928], [-1.541, -2.171, 6.936], [-6.156, -5.449, 6.925], [-6.16, -1.088, 6.924], [-7.695, -2.183, 6.94], [-4.619, 2.174, 6.948], [-3.082, -1.084, 6.936], [-6.156, 3.264, 6.938], [-3.076, -4.353, 8.445], [-4.617, -3.268, 8.457], [-4.616, -7.625, 8.467], [-6.16, 0.005, 8.459], [-6.158, -4.362, 8.462], [-1.541, -3.255, 8.48], [-3.079, 0.008, 8.479], [-7.695, -3.278, 8.49], [-9.234, -4.361, 8.485], [-4.622, 1.094, 8.504], [-3.07, -5.489, 9.956], [-6.166, -1.111, 9.967], [-4.611, -2.164, 10.0], [-6.165, -5.464, 9.997], [-4.623, -6.544, 10.017], [-3.077, -1.083, 10.024], [-1.545, -2.168, 10.04], [-6.153, 3.27, 10.051], [-7.681, -2.207, 10.056], [-4.632, 2.156, 10.102], [-3.083, -4.323, 11.388], [-6.082, -4.297, 11.456], [-4.578, -3.255, 11.462], [-6.228, -0.0, 11.465], [-4.631, -7.58, 11.532], [-3.062, -8.598, 11.553], [-3.057, 0.001, 11.57], [-1.573, -3.257, 11.572], [-4.657, 1.029, 11.619], [-7.655, -3.201, 11.658], [-2.946, -0.854, 13.252], [-0.948, -1.865, 13.407], [-7.87, -1.236, 13.518], [-3.977, -2.971, 13.615], [-5.031, -7.094, 13.713], [-7.365, -4.419, 13.763], [-4.91, 0.166, 13.795], [-6.013, -2.156, 15.341], [-1.339, -3.608, 15.378], [-4.427, -5.04, 15.414], [-2.958, -7.889, 15.418], [-2.827, -0.684, 15.433], [-4.398, 2.192, 15.466], [-0.594, -1.44, 16.925], [-2.099, -5.747, 16.938], [-3.679, -2.884, 16.946], [-6.732, -4.326, 16.994], [-5.143, -7.206, 17.004], [-5.159, 0.039, 17.03], [-2.866, -0.696, 18.627], [-1.34, -3.592, 18.624], [-5.955, -2.144, 18.609], [-4.412, -5.039, 18.634], [-2.876, -7.949, 18.619], [-4.414, 2.212, 18.655], [-3.64, -2.864, 20.244], [-2.105, -5.766, 20.226], [-6.722, -4.315, 20.241], [-5.181, -7.22, 20.264], [-0.566, -1.415, 20.227], [-5.18, 0.037, 20.264], [-2.876, -0.692, 21.875], [-1.342, -3.591, 21.882], [-5.952, -2.136, 21.85], [-4.414, -5.039, 21.875], [-2.875, -7.947, 21.854], [-4.414, 2.207, 21.888]]}, "structure_relaxed_in_r2scan": {"lattice_angstrom": [[-6.157, 4.354, 0.0], [-3.079, -8.707, 0.0], [-2.959, -3.07, 37.32]], "species": ["Zr", "Zr", "Zr", "Zr", "Zr", "Zr", "Ru", "Ru", "Ru", "Ru", "Ru", "Ru", "Zr", "Zr", "Zr", "Zr", "Zr", "Zr", "C", "C", "Si", "C", "C", "C", "Si", "Si", "Si", "Si", "Si", "Si", "Si", "C", "Si", "C", "C", "Si", "C", "C", "Si", "C", "Si", "C", "Si", "C", "Si", "C", "Si", "C", "Si", "C", "Si", "C", "Si", "C", "Si", "C", "Si", "C", "Si", "C", "Si", "C", "Si", "C", "Si", "C", "Si", "C", "Si", "C", "Si", "C", "Si", "C", "Si", "C", "Si", "C", "Si", "C", "Si", "C", "Si", "C", "Si", "C", "Si", "C", "Si", "C", "Si", "C", "Si", "C", "Si", "C", "Si", "C", "Si", "C", "Si", "C", "Si", "C", "Si", "C", "Si", "C", "Si", "C", "Si", "C", "Si", "C", "Si", "C", "Si", "C", "Si", "C", "Si", "Si", "C", "C", "Si", "Si", "C", "C", "Si", "C", "C", "Si", "Si", "C", "Si", "C", "Si", "C", "C", "C", "Si", "C", "Si", "C", "Si", "C", "Si", "Si", "Si", "Si", "C", "Si", "C", "Si", "Si", "C", "C", "C", "C", "Zr", "Zr", "Zr", "Zr", "Zr", "Zr", "Ru", "Ru", "Ru", "Ru", "Ru", "Ru", "Zr", "Zr", "Zr", "Zr", "Zr", "Zr", "Ru", "Ru", "Ru", "Ru", "Ru", "Ru", "Zr", "Zr", "Zr", "Zr", "Zr", "Zr", "Ru", "Ru", "Ru", "Ru", "Ru", "Ru"], "cartesian_positions_angstrom": [[-3.747, -1.226, -13.901], [-5.339, 1.654, -13.862], [-6.822, -2.678, -13.87], [-5.333, -5.602, -13.869], [-2.256, -4.148, -13.817], [-0.656, 0.252, -13.877], [-3.019, 0.908, -12.413], [-6.1, -0.546, -12.338], [-1.439, -1.854, -12.376], [-4.484, -3.485, -12.316], [-2.969, -6.313, -12.333], [-7.676, -4.853, -12.31], [-3.426, -1.13, -10.656], [-6.334, -2.54, -10.558], [-5.84, -5.879, -10.62], [-5.947, 1.586, -10.541], [-2.533, -4.493, -10.458], [-3.354, -8.261, -10.462], [-6.164, 3.241, -8.603], [-6.24, -1.117, -8.51], [-1.569, -2.196, -8.478], [-3.072, -1.062, -8.48], [-6.088, -5.37, -8.465], [-3.088, -5.34, -8.427], [-4.536, 2.284, -8.415], [-7.812, -2.14, -8.373], [-4.652, -2.083, -8.381], [-4.539, -6.489, -8.392], [-6.178, -0.004, -6.987], [-6.165, 4.303, -6.981], [-3.074, 0.008, -6.953], [-4.615, 1.084, -6.951], [-6.148, -4.335, -6.939], [-1.54, -3.252, -6.91], [-1.525, 1.068, -6.911], [-3.083, -4.308, -6.908], [-7.724, -3.3, -6.904], [-4.623, -3.24, -6.905], [-4.622, -2.153, -5.375], [-6.157, -5.44, -5.396], [-4.618, 2.171, -5.394], [-6.165, -1.078, -5.405], [-1.539, -2.17, -5.382], [-3.084, -5.435, -5.385], [-4.616, -6.531, -5.382], [-3.078, -1.076, -5.393], [-7.706, -2.176, -5.383], [-6.156, 3.256, -5.401], [-3.079, 0.0, -3.848], [-4.618, -3.265, -3.848], [-6.157, -4.354, -3.848], [-4.618, 1.088, -3.848], [0.0, 0.0, -3.848], [-1.539, -3.265, -3.848], [-3.079, -4.354, -3.848], [-1.539, 1.088, -3.848], [-6.157, 0.0, -3.848], [-7.696, -3.265, -3.848], [-4.618, -6.531, -2.309], [-3.079, -1.088, -2.309], [-4.618, -2.177, -2.309], [-6.157, -5.442, -2.309], [-7.696, -2.177, -2.309], [-6.157, 3.265, -2.309], [-1.539, -2.177, -2.309], [-3.079, -5.442, -2.309], [-4.618, 2.177, -2.309], [-6.157, -1.088, -2.309], [-3.079, -4.354, -0.77], [-1.539, 1.088, -0.77], [-3.079, 0.0, -0.77], [-4.618, -3.265, -0.77], [-6.157, 0.0, -0.77], [-7.696, -3.265, -0.77], [0.0, 0.0, -0.77], [-1.539, -3.265, -0.77], [-6.157, -4.354, -0.77], [-4.618, 1.088, -0.77], [-1.539, -2.177, 0.77], [-3.079, -5.442, 0.77], [-4.618, -6.531, 0.77], [-3.079, -1.088, 0.77], [-4.618, 2.177, 0.77], [-6.157, -1.088, 0.77], [-7.696, -2.177, 0.77], [-6.157, 3.265, 0.77], [-4.618, -2.177, 0.77], [-6.157, -5.442, 0.77], [0.0, 0.0, 2.309], [-1.539, -3.265, 2.309], [-3.079, -4.354, 2.309], [-1.539, 1.088, 2.309], [-6.157, -4.354, 2.309], [-4.618, 1.088, 2.309], [-6.157, 0.0, 2.309], [-7.696, -3.265, 2.309], [-3.079, 0.0, 2.309], [-4.618, -3.265, 2.309], [-7.696, -2.177, 3.848], [-6.157, 3.265, 3.848], [-1.539, -2.177, 3.848], [-3.079, -5.442, 3.848], [-4.618, -2.177, 3.848], [-6.157, -5.442, 3.848], [-4.618, 2.177, 3.848], [-6.157, -1.088, 3.848], [-4.618, -6.531, 3.848], [-3.079, -1.088, 3.848], [-6.158, 0.001, 5.386], [-7.695, -3.267, 5.394], [0.002, -0.002, 5.393], [-1.54, -3.262, 5.392], [-3.079, 0.001, 5.392], [-4.617, -3.266, 5.386], [-6.157, -4.356, 5.389], [-4.619, 1.09, 5.397], [-3.077, -4.354, 5.384], [-1.538, 1.086, 5.389], [-4.618, -2.178, 6.924], [-3.075, -5.447, 6.919], [-4.615, -6.535, 6.93], [-1.54, -2.172, 6.934], [-6.154, -5.448, 6.929], [-6.158, -1.089, 6.922], [-7.695, -2.183, 6.939], [-4.618, 2.176, 6.945], [-3.081, -1.085, 6.94], [-6.157, 3.264, 6.938], [-3.074, -4.355, 8.446], [-4.614, -3.268, 8.459], [-4.615, -7.619, 8.472], [-6.157, 0.002, 8.455], [-6.158, -4.362, 8.467], [-1.538, -3.259, 8.478], [-3.078, 0.013, 8.48], [-7.696, -3.28, 8.488], [-9.235, -4.36, 8.484], [-4.621, 1.096, 8.502], [-3.068, -5.483, 9.963], [-6.164, -1.119, 9.96], [-4.608, -2.162, 9.992], [-6.163, -5.455, 10.012], [-4.622, -6.533, 10.019], [-3.075, -1.08, 10.029], [-1.542, -2.167, 10.03], [-6.152, 3.27, 10.051], [-7.683, -2.212, 10.052], [-4.629, 2.164, 10.088], [-3.087, -4.325, 11.404], [-6.076, -4.285, 11.482], [-4.573, -3.251, 11.468], [-6.222, -0.018, 11.454], [-4.63, -7.571, 11.542], [-3.067, -8.613, 11.584], [-3.051, 0.013, 11.564], [-1.56, -3.271, 11.566], [-4.662, 1.045, 11.619], [-7.654, -3.189, 11.676], [-2.958, -0.846, 13.273], [-0.986, -1.896, 13.385], [-7.831, -1.256, 13.518], [-4.064, -2.939, 13.601], [-5.001, -7.082, 13.712], [-7.426, -4.428, 13.733], [-4.881, 0.213, 13.74], [-6.009, -2.174, 15.365], [-1.265, -3.626, 15.381], [-4.429, -5.03, 15.409], [-2.95, -7.807, 15.43], [-2.829, -0.685, 15.46], [-4.406, 2.186, 15.476], [-0.582, -1.416, 16.874], [-2.107, -5.733, 16.932], [-3.658, -2.87, 16.891], [-6.732, -4.316, 16.946], [-5.166, -7.203, 16.984], [-5.165, 0.03, 16.988], [-2.87, -0.686, 18.588], [-1.344, -3.577, 18.59], [-5.956, -2.134, 18.586], [-4.417, -5.024, 18.6], [-2.88, -7.934, 18.598], [-4.415, 2.222, 18.616], [-3.643, -2.854, 20.174], [-2.109, -5.757, 20.196], [-6.726, -4.309, 20.186], [-5.182, -7.214, 20.227], [-0.567, -1.407, 20.172], [-5.182, 0.046, 20.211], [-2.873, -0.676, 21.784], [-1.337, -3.581, 21.793], [-5.962, -2.129, 21.768], [-4.418, -5.039, 21.787], [-2.868, -7.939, 21.79], [-4.415, 2.22, 21.804]]}}], "notes_on_the_results": {"notes": ["at electron barriers under 0.02 eV the Fermi level is inside r²SCAN's own conduction band, whose electrons may hold the barrier up", "the search could add or remove atoms at the chemical potentials given, as if from a reservoir, and the interface energy includes what that gained; had the two crystals been their only source, with pure elements left over, the same cells would give 2.03 J/m², or less if those elements reacted in turn"]}, "run_times": ["structure search with the learned potential PET-MAD, 3 runs (72 to 195 atoms): 483 to 791 s each on 16 vCPUs (AMD EPYC).", "r²SCAN relaxation in our DFT code, 2 runs (72 to 195 atoms): 98 to 217 s each on 16 vCPUs (AMD EPYC, Intel Xeon).", "r²SCAN single point in our DFT code (72 atoms): 192 s on 16 vCPUs (Intel Xeon).", "r²SCAN single point in our DFT code (195 atoms): 197 s on 16 vCPUs (AMD EPYC)."]}